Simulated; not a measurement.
{"material": "amorphous Fe₄₈B₃₀Co₂₂", "nominal_atomic_percent": {"B": 30.0, "Co": 22.0, "Fe": 48.0}, "how_its_cells_were_made": "The learned potential PET-OMat-S 1.0 cooled 4 melts of about 100 atoms (starting temperature 2500 to 2600 K) at 69 to 73 K/ps, with its pressure corrected to DFT's, to 45% of their starting temperature, and then to 300 K in a few ps. VASP, in r²SCAN at one k-point, with collinear spin from a ferromagnetic start, then relaxed each glass's atoms and volume at 0 K. So fast a quench leaves more disorder than a real glass has, and the composition may really crystallise or unmix.", "cell": "Number 1 of 4. One cell's values scatter about the glass's.", "atoms_in_the_cell": {"B": 30, "Co": 22, "Fe": 48}, "structure": {"method": "A learned potential's quench, relaxed in r²SCAN by VASP.", "cubic_cell_side_angstrom": 9.882, "positions_angstrom": {"B": [[3.87, 9.0, 9.55], [1.59, 3.15, 6.04], [8.87, 1.45, 6.71], [6.8, 9.16, 1.37], [9.58, 9.85, 2.29], [8.06, 6.69, 6.36], [7.72, 1.31, 8.02], [4.11, 3.7, 1.6], [9.46, 5.71, 5.95], [2.89, 2.86, 2.76], [2.36, 7.16, 6.22], [1.01, 6.08, 1.79], [1.08, 2.41, 9.26], [2.31, 4.17, 4.35], [9.81, 9.39, 3.97], [2.2, 6.76, 2.91], [6.05, 1.08, 8.26], [6.53, 5.92, 8.91], [4.45, 3.18, 9.72], [6.85, 3.85, 5.05], [2.87, 2.01, 6.73], [5.5, 3.52, 6.07], [8.96, 4.42, 3.06], [3.35, 0.06, 4.39], [8.33, 8.38, 6.51], [6.58, 6.67, 3.26], [1.17, 9.53, 7.67], [9.54, 1.61, 2.88], [5.06, 7.29, 3.97], [5.79, 0.61, 1.89]], "Co": [[4.53, 9.73, 7.69], [0.16, 1.39, 0.85], [1.05, 8.73, 9.53], [2.56, 2.54, 0.76], [3.24, 6.16, 4.53], [6.8, 7.78, 5.03], [3.35, 4.95, 0.07], [2.68, 2.11, 4.59], [8.32, 2.86, 4.01], [4.69, 1.15, 5.59], [4.57, 2.35, 7.74], [2.55, 9.8, 1.09], [9.84, 6.72, 0.19], [8.11, 4.98, 9.81], [6.35, 8.92, 9.18], [9.27, 7.55, 4.79], [9.88, 9.62, 6.01], [2.46, 0.15, 6.2], [4.04, 1.16, 2.73], [0.86, 1.69, 7.35], [4.86, 8.74, 1.34], [9.65, 5.23, 8.01]], "Fe": [[9.01, 9.64, 8.27], [7.73, 0.86, 2.43], [6.68, 9.56, 6.81], [5.74, 4.78, 0.59], [0.8, 3.26, 2.88], [2.58, 0.89, 8.75], [7.4, 4.81, 7.14], [5.54, 5.6, 5.3], [5.58, 9.45, 3.85], [7.99, 8.4, 3.0], [5.89, 2.62, 1.56], [1.69, 8.22, 4.67], [0.65, 5.59, 3.92], [7.99, 5.46, 4.6], [7.02, 2.24, 6.39], [3.43, 8.39, 3.06], [1.86, 6.15, 8.68], [5.12, 4.61, 8.06], [8.06, 7.29, 8.49], [9.35, 3.57, 6.1], [3.7, 6.05, 7.1], [0.7, 8.09, 2.39], [1.61, 0.61, 3.07], [0.4, 7.49, 7.15], [4.22, 8.28, 5.66], [3.56, 3.92, 6.03], [2.66, 7.32, 0.87], [6.12, 2.06, 3.92], [6.85, 7.0, 0.98], [6.61, 3.0, 9.0], [9.02, 2.9, 8.7], [7.86, 0.33, 4.88], [8.71, 8.83, 0.66], [6.77, 4.61, 2.76], [5.92, 7.14, 7.26], [4.72, 1.05, 0.08], [2.35, 3.64, 8.17], [7.48, 1.03, 0.14], [2.54, 4.83, 2.32], [0.37, 1.7, 4.9], [2.81, 8.2, 7.98], [8.73, 6.27, 2.27], [4.62, 6.17, 2.26], [8.37, 3.14, 1.41], [0.72, 4.32, 0.46], [4.5, 3.84, 3.73], [4.67, 6.98, 9.37], [1.5, 5.24, 6.19]]}}, "density": {"method": "The volume that VASP's r²SCAN gave after the learned potential's quench.", "known_error": "Against 31 measured amorphous metals it was 3% high on average, and its root-mean-square error in a change was 9%.", "g_per_cm3": 7.4}}